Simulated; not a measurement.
{"formula": "TiRh3", "space_group": "Pm-3m", "property": "surface energy and work function", "of": {"face": "(1 1 1)", "termination": "TiRh3, with TiRh3 at 2.21 Å beneath it as cut"}, "method": {"name": "r²SCAN on a slab", "program": "dft", "known_error": "In our r²SCAN tests, work functions were 0.2 eV too low on average and up to 0.7 (37 faces of 16 crystals), and five elements' mean surface energies within 21% of measurement; compounds' are untested."}, "notes": ["The surface stress is rough: in our test on one face of a metal, it went from 0.8 to 1.9 N/m with the mesh and the thickness.", "The cut breaks 23.7 Rh–Rh (2.70 Å) and 23.7 Ti–Rh (2.70 Å) bonds per nm², for the two new faces together.", "The slab is bare and stoichiometric. A learned potential (PET-OMat) chose its cut and starting positions, from which r²SCAN relaxed it. A reconstruction may have been missed, and no other thickness was tried."], "caution": "The crystal's structure or ground state is in some doubt; see the notes after the results.", "structure": {"cell": {"a": 3.821}, "sites": [["Ti", "1a", 0, 0, 0], ["Rh", "3c", 0, 0.5, 0.5]], "relaxed_in": "r²SCAN", "starting_structure": "a measured one from the Crystallography Open Database", "slab": {"atoms": 28, "thickness_A": 15.4, "surface_cell": {"a": 5.4, "b": 5.4, "gamma": 60.0}}}, "values": {"surface_energy_J_per_m2": 2.34, "work_function_eV": 4.64, "tensile_surface_stress_averaged_over_directions_N_per_m": 1.4, "outer_atoms_move_out_from_slab_middle_A": {"Ti": -0.18, "Rh": -0.04}}, "ground_state": {"method": "r²SCAN", "program": "dft", "energy_above_hull_meV_per_atom": 0, "magnetic_order": "none"}, "notes_on_the_results": {"notes": ["The remaining notes are on the crystal's structure and ground state.", "Learned potentials relaxed some other structures of this formula and put them higher, and DFT didn't calculate them, so one may still be lower."]}, "run_times": {"this_property": ["The learned potential PET-OMat, screening and relaxations of candidate slabs, 3 runs (at most 112 atoms): from 24 s (1 face) to 79 s (8 faces) on 16 vCPUs, summing to 2.1 min.", "r²SCAN relaxation in a fixed cell, 4 runs (cell with vacuum): from 37 s (28 atoms, 49 k-points, 3 steps) to 4.1 min (48 atoms, 35 k-points, 4 steps) on 16 vCPUs (AMD EPYC), summing to 7.5 min.", "r²SCAN single point, 3 runs (cell with vacuum): from 20 s (28 atoms, 100 k-points) to 2.4 min (48 atoms, 80 k-points) on 16 vCPUs (AMD EPYC), summing to 3.8 min.", "r²SCAN single point, 5 runs: from 7 s (4 atoms, 3,000 k-points) to 59 s (8 atoms, 1,920 k-points) on 4 vCPUs (AMD EPYC), summing to 2.2 min.", "Together these used 3.7 vCPU-hours.", "These runs were for 4 cuts of its faces together."]}}